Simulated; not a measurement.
{"formula": "LaGdO2Br2", "space_group": "P4mm", "property": "magnetic ground state among collinear orders", "method": {"name": "r²SCAN+rVV10", "program": "dft", "known_error": "On compounds whose moments are Gd's in our tests, it told rightly whether a magnet has a net moment or is an antiferromagnet in 74 of 88, and gave a net moment to 14 of the 68 antiferromagnets. Its competing phases and elements may have used any of our builds. Put on one zero, their energies agreed within 0.13 meV per atom in nine of ten, but about one magnetic run in fifty ended in another state."}, "notes": ["The moments are spins alone, and a site's is that within a sphere whose radius is about 0.4 of its atom's shortest bond.", "The gap in r²SCAN+rVV10 is typically 20 to 30% too narrow, by our tests."], "caution": "Some of these results are doubtful; see the notes after them.", "structure": {"cell": {"a": 4.017, "c": 7.664}, "sites": [["La", "1a", 0, 0, 0], ["Gd", "1b", 0.5, 0.5, 0.3076], ["O", "2c", 0.5, 0, 0.1641], ["Br", "1a", 0, 0, 0.5103], ["Br", "1b", 0.5, 0.5, 0.8005]], "relaxed_in": "r²SCAN+rVV10", "starting_structure": "a calculated one from the Materials Project"}, "values": {"magnetic_order": "antiferromagnetic", "kind_of_order_is_decided_in_this_method": true, "net_moment_μB_per_formula_unit": 0.0, "site_moments_μB": {"Gd": [6.86, -6.86]}, "list_of_orders": [{"order": "the ground state's order (spins opposed in all of the Gd–Gd pairs at 4.02 Å and none at 7.66 Å)", "energy_meV_per_magnetic_atom": -1.3}, {"order": "spins opposed in all of the Gd–Gd pairs at 4.02 Å and all at 7.66 Å", "energy_meV_per_magnetic_atom": -1.3}, {"order": "spins opposed in half of the Gd–Gd pairs at 4.02 Å and none at 7.66 Å", "energy_meV_per_magnetic_atom": -0.8}, {"order": "spins opposed in half of the Gd–Gd pairs at 4.02 Å and all at 7.66 Å", "energy_meV_per_magnetic_atom": -0.8}, {"order": "parallel spins", "energy_meV_per_magnetic_atom": 0}]}, "ground_state": {"method": "r²SCAN+rVV10", "program": "dft", "energy_above_hull_meV_per_atom": 18}, "notes_on_the_results": {"notes": ["By their coarse meshes of k-points, the list's energies can be several meV off.", "The crystal's strongest bonds, judged by their lengths, formed layers before its relaxation, and now form a three-dimensional network.", "Spins are opposed in all of the Gd–Gd pairs at 4.02 Å and in none at 5.68 Å. The spins form alternating (110) layers, 2.8 Å apart.", "This is the lowest state found from six collinear starts. The list's distances and energies, per Gd, are from rougher runs with fewer k-points, on the structure relaxed from parallel spins. With the full k-points, and relaxed only where that promised a gain, this state lies 1.3 meV per Gd below parallel spins. Relaxing this order promised next to no gain, so its structure is the one to which the parallel start relaxed. The list leaves out further states, from 0.0 up."]}}